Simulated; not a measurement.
{"formula": "Mn2WAl", "space_group": "Fm-3m", "property": "Bader charges", "method": {"name": "r²SCAN, with Bader's analysis of the density", "program": "our DFT code", "known_error": "In our tests on over 100 crystals, our DFT code's and VASP's mean charges of an element differed by 0.01 e in the median, and by about 0.3 e at most, in perchlorates, where our DFT code's match a calculation with all the electrons."}, "notes": ["A Bader charge is not an oxidation state: in a salt it's usually smaller, and in an alloy it also counts how the atoms share the space.", "Our own script averages the atoms' charges, and gives any maximum of the density on a bond between two like atoms of a non-metal or metalloid to those atoms.", "Electrons between the atoms, as in an electride, count as an atom's unless the density has a maximum there.", "The values leave out spin–orbit coupling.", "The remaining notes are on the crystal's structure and ground state.", "The magnetic orders were compared without spin–orbit coupling, which is strong on W, and can change which is lowest.", "r²SCAN can give a metal moments that are too large, or that the real one lacks, and can choose the wrong order.", "r²SCAN's large moments on Mn made several metals' volumes over 5% too large in our tests."], "structure": {"cell": {"a": 6.11}, "sites": [["Mn", "8c", 0.25, 0.25, 0.25], ["W", "4a", 0, 0, 0], ["Al", "4b", 0.5, 0.5, 0.5]], "relaxed_in": "r²SCAN", "starting_structure": "a calculated one from the Open Quantum Materials Database"}, "values": {"mean_charges_e": {"Mn": -0.08, "W": -0.66, "Al": 0.81}, "mean_basin_volumes_Å3": {"Mn": 13.2, "W": 20.1, "Al": 10.5}}, "ground_state": {"method": "r²SCAN", "program": "our DFT code", "energy_above_hull_meV_per_atom": 93, "magnetic_order": "ferrimagnetic"}, "run_times": {"this_property": ["Our DFT code, r²SCAN single point with Bader charges (4 atoms, 15×15×15 k-mesh, spin-polarised): 29 s on 4 vCPUs (AMD EPYC)."]}}